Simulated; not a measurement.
{"material": "I4/mmm SrGa₄(112) on I4/mmm Pt₂Si(100)", "family": "joints between two conductors", "design": {"substrate": "Pt2Si", "film": "SrGa4", "fit": 1}, "method": "One abrupt interface between two stoichiometric slabs in vacuum, at 0 K, with the film strained to the substrate. Indices are on the axes of each space group's standard setting. Each crystal was relaxed beforehand in r²SCAN+rVV10 in VASP. The learned potential PET-MAD ranked its faces and endings, and with D3 chose the arrangement, and but for magnetic metals and some other magnets set the film's thinning and inner displacements and each slab's far face, which DFT holds as they are. r²SCAN+rVV10 in our DFT code (PAW, 480 eV, dipole correction) relaxed up to 6 Å on each side of the interface, and the same atoms of each slab alone, for up to three pairs of endings. The values are those of the pair with the highest work of separation less the cost of its two cuts, which is the potential's less what the bare slabs gain in DFT.", "check_against_measurements": {"summary": "The works were compared with published values for 30 pairs. The 6 pairs of solid elements, whose values rest on estimated surface energies, were 0.27 J/m² off (root mean square), but the 24 of a metal on a carbide, nitride or boride, mostly measured as liquid drops and then raised by 28% (the median by which the solid metals' calculated surface energies exceed their liquids' measured surface tensions), were 1.3 J/m² too high on average, and their differences hardly beat predicting none (1.15 against 1.26 J/m²). The work functions of 41 faces, nearly all of elements, were 0.31 eV off, and 0.11 eV too low on average. Works between other compounds, and the distance, are unchecked. About a fifth of the library was added after this comparison: most of its magnets, ordered alloys and semimetals, every crystal of over 24 atoms, and those with Pr, Nd or a noble gas.", "properties": {"work of separation": {"bar": "missed, with an error in a change of 1.18 J/m², against a bar of 0.45 and 1.44 for predicting no change", "least_change_taken_as_resolved": "1.45 J/m²"}, "contact potential": {"bar": "missed, with an error in a change of 0.41 eV, against a bar of 0.30 and 0.82 for predicting no change", "least_change_taken_as_resolved": "0.45 eV"}}}, "warnings": ["Nothing tests how far the two crystals would react in time, or whether this interface could be grown. Other faces, endings or oxygen contents can give very different values."], "substrate": {"formula": "Pt2Si", "space_group": "I4/mmm", "lattice_lengths_A": [3.938, 3.938, 5.954], "face": "(100)", "cells_in_the_ending": 1, "outer_planes_before_relaxing": "Pt₂Si, Pt₂Si at 2.0 Å", "on_the_relaxed_bare_face": "each element's outermost atom lies at a depth of 0.0 Å for Si and 0.1 Å for Pt", "bare_work_function_eV": 5.33}, "film": {"formula": "SrGa4", "space_group": "I4/mmm", "lattice_lengths_A": [4.405, 4.405, 10.643], "face": "(112)", "cells_in_the_ending": 1, "outer_planes_before_relaxing": "Ga, SrGa₂ at 0.6 Å, Ga at 1.3 Å, Ga at 2.7 Å", "on_the_relaxed_bare_face": "each element's outermost atom lies at a depth of 0.0 Å for Ga and 0.4 Å for Sr", "note": "The lattice lengths are the unstrained crystal's, and the bare levels the strained film's.", "bare_work_function_eV": 3.88}, "fit": "2 cells of SrGa₄(112) on 3 of Pt₂Si(100), with [1-10] along [001], in 70.3 Å² and 104 atoms; the film is strained by −4.2% and −4.4% in the plane and +3.7% along its normal", "values": {"work_of_separation_J_per_m2": 2.16, "shortest_distance_across_A": 2.49, "contact_potential_eV": -1.46}, "standard_errors": {}, "definitions": {"work_of_separation_J_per_m2": "The energy to part the interface into two relaxed slabs, with the film still strained.", "shortest_distance_across_A": "The shortest distance between an atom of the substrate and one of the film.", "contact_potential_eV": "The film's work function less the substrate's, on the bare faces that join."}, "search": ["the learned potential PET-MAD, with D3's dispersion, relaxed 32 placings, and has a work of separation of 2.33 J/m² for this one", "Pt₂Si ends, before relaxing and in one cell of its face, in Pt₂Si, Pt₂Si at 2.0 Å", "SrGa₄ ends, before relaxing and in one cell of its face, in Ga, SrGa₂ at 0.6 Å, Ga at 1.3 Å, Ga at 2.7 Å"], "other_endings": [], "bonding": "shortest distance across 2.49 Å (Ga–Pt, the film's atom first); contacts within 1.17 times their covalent radii and 0.7 Å of both atoms' shortest: Ga–Pt 19.9 per nm² at 2.49–2.88 Å, Ga–Si 2.8 per nm² at 2.62 Å, Sr–Si 2.8 per nm² at 3.13–3.14 Å, Sr–Pt 2.8 per nm² at 3.26 Å", "structure": {"cell_A": [[0.0, 5.954, 0.0], [-11.814, 0.0, 0.0], [0.0, 0.0, 38.4]], "symbols": "Pt Pt Si Pt Pt Si Pt Pt Si Pt Pt Si Pt Pt Si Pt Pt Si Pt Pt Si Pt Pt Si Pt Pt Si Pt Pt Si Pt Pt Si Pt Pt Si Pt Pt Si Pt Pt Si Pt Pt Si Pt Pt Si Pt Pt Si Pt Pt Si Ga Sr Ga Ga Ga Ga Sr Ga Ga Ga Ga Sr Ga Ga Ga Ga Sr Ga Ga Ga Ga Sr Ga Ga Ga Ga Sr Ga Ga Ga Ga Sr Ga Ga Ga Ga Sr Ga Ga Ga Ga Sr Ga Ga Ga Ga Sr Ga Ga Ga", "substrate_atoms": 54, "positions_from_the_learned_potential_A": [[-7.88, 1.57, 7.3], [-7.88, 4.38, 7.3], [-5.91, 2.98, 7.23], [-5.91, 4.48, 9.24], [-5.91, 1.47, 9.24], [-7.88, 0.0, 9.12], [-7.88, 1.48, 11.18], [-7.88, 4.47, 11.18], [-5.91, 2.98, 11.17], [-5.91, 4.46, 13.13], [-5.91, 1.49, 13.13], [-7.88, 0.0, 13.13], [-7.85, 1.52, 15.07], [-7.86, 4.43, 15.07], [-5.92, 2.98, 15.18], [-5.89, 4.46, 17.22], [-5.89, 1.5, 17.23], [-7.81, 5.95, 16.92], [-3.94, 1.57, 7.3], [-3.94, 4.38, 7.3], [-1.97, 2.98, 7.23], [-1.97, 4.48, 9.24], [-1.97, 1.47, 9.24], [-3.94, 0.0, 9.12], [-3.94, 1.48, 11.18], [-3.94, 4.47, 11.18], [-1.97, 2.98, 11.17], [-1.96, 4.46, 13.15], [-1.96, 1.5, 13.15], [-3.93, 0.0, 13.12], [-3.95, 1.53, 15.06], [-3.95, 4.42, 15.06], [-1.96, 2.98, 15.21], [-2.04, 4.52, 17.18], [-2.03, 1.42, 17.18], [-3.99, 0.0, 16.86], [-0.0, 1.57, 7.3], [-0.0, 4.38, 7.3], [-9.85, 2.98, 7.23], [-9.85, 4.48, 9.24], [-9.85, 1.47, 9.24], [-11.81, 0.0, 9.12], [-11.81, 1.48, 11.18], [-0.0, 4.47, 11.18], [-9.84, 2.98, 11.17], [-9.85, 4.46, 13.15], [-9.85, 1.5, 13.15], [-0.0, 0.0, 13.15], [-0.01, 1.51, 15.11], [-0.01, 4.44, 15.11], [-9.84, 2.98, 15.18], [-9.81, 4.53, 17.1], [-9.81, 1.42, 17.1], [-0.01, 5.95, 16.97], [-0.08, 2.99, 31.17], [-4.78, 0.02, 30.81], [-1.81, 4.69, 30.75], [-1.81, 1.29, 30.74], [-3.62, 3.0, 30.37], [-1.28, 0.01, 28.47], [-0.2, 2.99, 27.86], [-3.15, 1.63, 28.04], [-3.15, 4.34, 28.04], [-10.89, 0.01, 27.4], [-2.77, 2.99, 25.78], [-1.69, 0.01, 25.19], [-4.65, 4.56, 25.19], [-4.65, 1.41, 25.19], [-0.62, 2.99, 24.59], [-4.29, 0.01, 23.01], [-3.18, 2.98, 22.43], [-0.23, 1.47, 22.57], [-0.23, 4.49, 22.56], [-2.17, 0.0, 21.7], [-11.8, 2.98, 20.56], [-10.8, 5.95, 19.93], [-1.93, 4.34, 19.68], [-1.94, 1.62, 19.69], [-3.83, 2.97, 18.28], [-5.99, 2.99, 31.17], [-10.69, 0.02, 30.81], [-7.71, 4.69, 30.75], [-7.71, 1.29, 30.74], [-9.53, 3.0, 30.37], [-7.19, 0.01, 28.47], [-6.11, 2.99, 27.86], [-9.06, 1.63, 28.04], [-9.06, 4.34, 28.04], [-4.98, 0.01, 27.4], [-8.68, 2.99, 25.78], [-7.6, 0.01, 25.19], [-10.56, 4.56, 25.19], [-10.55, 1.41, 25.19], [-6.53, 2.99, 24.59], [-10.02, 0.0, 23.04], [-9.06, 2.98, 22.3], [-6.12, 1.66, 22.33], [-6.13, 4.31, 22.35], [-7.92, 0.0, 21.57], [-5.95, 2.97, 19.67], [-4.79, 5.95, 19.91], [-7.9, 4.55, 19.16], [-7.9, 1.4, 19.16], [-9.94, 2.97, 19.03]], "relaxed_positions_A": [[-7.88, 1.57, 7.3], [-7.88, 4.38, 7.3], [-5.91, 2.98, 7.23], [-5.91, 4.48, 9.24], [-5.91, 1.47, 9.24], [-7.88, 0.0, 9.12], [-7.88, 1.48, 11.18], [-7.88, 4.47, 11.18], [-5.91, 2.98, 11.17], [-5.91, 4.46, 13.14], [-5.91, 1.49, 13.14], [-7.87, 0.0, 13.14], [-7.84, 1.51, 15.09], [-7.84, 4.44, 15.09], [-5.91, 2.98, 15.19], [-5.87, 4.45, 17.22], [-5.87, 1.5, 17.22], [-7.81, 5.95, 16.95], [-3.94, 1.57, 7.3], [-3.94, 4.38, 7.3], [-1.97, 2.98, 7.23], [-1.97, 4.48, 9.24], [-1.97, 1.47, 9.24], [-3.94, 0.0, 9.12], [-3.94, 1.48, 11.18], [-3.94, 4.47, 11.18], [-1.97, 2.98, 11.17], [-1.97, 4.46, 13.16], [-1.96, 1.5, 13.16], [-3.94, 0.0, 13.12], [-3.95, 1.53, 15.06], [-3.95, 4.43, 15.06], [-1.97, 2.98, 15.22], [-2.02, 4.51, 17.2], [-2.02, 1.44, 17.2], [-3.96, 0.0, 16.86], [-0.0, 1.57, 7.3], [-0.0, 4.38, 7.3], [-9.85, 2.98, 7.23], [-9.85, 4.48, 9.24], [-9.85, 1.47, 9.24], [-11.81, 0.0, 9.12], [-11.81, 1.48, 11.18], [-0.0, 4.47, 11.18], [-9.84, 2.98, 11.17], [-9.85, 4.46, 13.16], [-9.85, 1.5, 13.16], [-0.0, 0.0, 13.15], [-0.02, 1.52, 15.11], [-0.02, 4.44, 15.11], [-9.83, 2.98, 15.19], [-9.83, 4.54, 17.1], [-9.83, 1.41, 17.1], [-0.02, 5.95, 16.95], [-0.12, 2.98, 31.2], [-4.82, 0.01, 30.85], [-1.85, 4.69, 30.78], [-1.85, 1.28, 30.77], [-3.66, 2.99, 30.4], [-1.32, 0.0, 28.5], [-0.24, 2.98, 27.9], [-3.19, 1.63, 28.07], [-3.19, 4.34, 28.07], [-10.93, 0.0, 27.43], [-2.81, 2.98, 25.81], [-1.74, 0.0, 25.22], [-4.69, 4.56, 25.22], [-4.69, 1.4, 25.22], [-0.67, 2.98, 24.62], [-4.33, 0.0, 23.02], [-3.21, 2.98, 22.46], [-0.24, 1.48, 22.58], [-0.24, 4.48, 22.58], [-2.17, 0.0, 21.75], [-11.79, 2.98, 20.56], [-10.81, 5.95, 19.92], [-1.92, 4.33, 19.72], [-1.92, 1.62, 19.72], [-3.82, 2.98, 18.33], [-6.03, 2.98, 31.2], [-10.73, 0.01, 30.85], [-7.75, 4.69, 30.78], [-7.76, 1.28, 30.77], [-9.57, 2.99, 30.4], [-7.23, 0.0, 28.5], [-6.15, 2.98, 27.9], [-9.1, 1.63, 28.07], [-9.1, 4.34, 28.07], [-5.02, 0.0, 27.43], [-8.72, 2.98, 25.81], [-7.64, 0.0, 25.22], [-10.6, 4.56, 25.22], [-10.6, 1.4, 25.22], [-6.57, 2.98, 24.62], [-10.05, 0.0, 23.06], [-9.08, 2.98, 22.36], [-6.16, 1.64, 22.33], [-6.16, 4.32, 22.34], [-7.96, 0.0, 21.61], [-5.98, 2.98, 19.69], [-4.74, 5.95, 19.89], [-7.89, 4.57, 19.17], [-7.89, 1.39, 19.17], [-9.93, 2.98, 19.03]], "largest_force_eV_per_A": 0.011}, "run_times": ["structure search with the learned potential PET-MAD and D3 (104 atoms): 205 s on 16 vCPUs (AMD EPYC).", "r²SCAN+rVV10 relaxation of a slab in our DFT code, 3 runs (50 to 104 atoms): 42 to 260 s each on 16 vCPUs (AMD EPYC, Intel Xeon).", "r²SCAN+rVV10 single point of a slab in our DFT code, 3 runs (50 to 104 atoms): 64 to 331 s each on 16 vCPUs (Intel Xeon)."]}